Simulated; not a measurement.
{"formula": "MgWF6", "space_group": "R-3", "property": "lattice thermal conductivity", "of": {"temperature_K": 300}, "method": {"name": "the phonons' Boltzmann equation with three-phonon, four-phonon and isotope scattering but none by spins, and wave-like tunnelling between branches, on forces from r²SCAN+U", "program": "The DFT code, phono3py 4.13 and FourPhonon 1.3, with our own scripts for the force constants", "known_error": "Our test against measurement left out runs that failed such a check."}, "notes": ["The crystal is taken as perfectly ordered, and any mixing of its elements on one kind of site, as in a solid solution, would usually lower the conductivity, and greatly if their masses differ widely.", "The forces are those of the ferromagnetic state that was calculated, at 0 K. Heat that the spins carry is left out, and so is their scattering of phonons. That scattering would lower the lattice's part, above all where the spins are disordered. In our test at 300 K, MnF₂, MnO and MnTe, and NiO and Fe₂O₃ with a U, came out at 0.7 to 1.4 times their measured conductivities, but Cr₂O₃ at 3.4 times.", "Wavevectors q are in the reciprocal axes of the conventional cell.", "The values leave out spin–orbit coupling.", "The remaining notes are on the crystal's structure and ground state.", "The gap in r²SCAN+U may be too narrow, but a U on Mo or W can also open a gap in a crystal that is really a metal.", "The magnetic orders were compared without spin–orbit coupling, which is strong on W, and can change which is lowest.", "r²SCAN+U can choose the wrong magnetic order, or give one to a crystal that really has none."], "caution": "Some of these results are doubtful; see the notes after them.", "structure": {"cell": {"a": 5.142, "c": 14.021}, "sites": [["Mg", "3a", 0, 0, 0], ["W", "3b", 0, 0, 0.5], ["F", "18f", 0.003, 0.3874, 0.2512]], "relaxed_in": "r²SCAN+U (U = 3 eV on W)", "starting_structure": "a calculated one from the Materials Project"}, "values": {"conductivity_W_per_m_K": null}, "ground_state": {"method": "r²SCAN+U", "program": "dft", "energy_above_hull_meV_per_atom": 0, "magnetic_order": "ferromagnetic", "kind_of_order_is_decided_in_this_method": false}, "notes_on_the_results": {"notes": ["The conductivity isn't settled, since the fitted force constants miss the cubic forces by 30.1%, where the limit is 25%. That is a failure of the fit, which in a magnet or a metal can come of the electrons changing their state as the atoms move.", "The solution itself came to 4.04 W/(m K), as a mean over directions. That and the figures below may be far off, and count as no values. The force constants were fitted to the forces in 170 randomly displaced supercells, with Born charges found by perturbation theory with PBEsol+U, on the crystal as relaxed in that, with a U of 6.2 eV on W.", "By direction, the solution came to 3.59 W/(m K) in the plane of a and b, and 4.93 along c.", "The heat capacity is 2.58 MJ/(m³ K). In displacements as large as classical thermal motion's, the cubic forces are 21% of the harmonic ones. The strongest bonds set that figure, which says little of a loosely held atom. Over all the modes, most of which carry little heat, the phonons' widths are on average 4.1% of their frequencies. Four-phonon collisions make 9% of the scattering of those that carry the heat.", "Half of the heat is carried by phonons below 65 cm⁻¹, and nine tenths below 184, in a spectrum that reaches 665 and whose widest gap runs from 288 to 355. Half is carried by free paths of over 10 nm, in modes that hold 3.2% of the heat capacity. Half is carried by phonons that are faster than 2.8 km/s, and half by those that live longer than 3.7 ps. These medians follow whichever modes still carry the heat, so more scattering can raise them.", "By frequency, in steps of 50 cm⁻¹ from zero, the shares of the heat are 34, 47, 6, 4, 3 and 2%, with 4% above 300. By branch, counted from the lowest at each wavevector, the first 6 carry 29, 30, 24, 1, 2 and 2%, and the other 18 together 12%.", "These are the 8 modes with the largest shares of the heat on this mesh of 1,089 wavevectors, each with its number of equivalent wavevectors, its frequency, speed and lifetime, and their joint share: branch 3 at q = (1/11, 0, 0), ×6, 25 cm⁻¹, 4.2 km/s, 17 ps, 3.0%; branch 2 at q = (1/11, 0, 0), ×6, 16 cm⁻¹, 3.2 km/s, 27 ps, 2.6%; branch 1 at q = (1/11, 0, 0), ×6, 14 cm⁻¹, 2.9 km/s, 30 ps, 2.5%; branch 3 at q = (0, 0, 1/3), ×2, 33 cm⁻¹, 4.1 km/s, 22 ps, 1.6%; branch 2 at q = (0, 1/11, 1/3), ×6, 23 cm⁻¹, 3.0 km/s, 17 ps, 1.5%; branch 3 at q = (1/11, 0, 1/3), ×6, 41 cm⁻¹, 3.9 km/s, 9.8 ps, 1.4%; branch 3 at q = (0, 1/11, 1/3), ×6, 47 cm⁻¹, 4.2 km/s, 6.2 ps, 1.0%; branch 2 at q = (1/11, 1/11, 1/3), ×6, 35 cm⁻¹, 3.7 km/s, 9.7 ps, 1.0%. The modes nearest Γ also stand for the longer waves that the mesh misses, so their shares, and those of the lowest frequencies, depend on the mesh.", "It would be 10% higher without four-phonon scattering, the same with one isotope of each element, and 2% lower by relaxation times, which treat every collision as resisting the flow. Tunnelling between modes gives 10% of it, or 0.40 W/(m K), which is left out of the shares of the heat above. Our own correction for the longest sound waves, which phono3py's mesh samples poorly, gives 7% of the conductivity. In grains of 100 nm, whose walls scatter every phonon, it is 3.50 W/(m K), or 87% as much. That includes 0.40 W/(m K) of tunnelling, which was calculated again with the walls' scattering added to the modes' widths. Of the heat in those grains, tunnelling aside, half is carried below 68 cm⁻¹ and nine tenths below 204, and the lowest three branches carry 80%. With tunnelling, the conductivity within such a grain is 3.16 W/(m K) along a, 3.16 along b and 4.17 along c. Tunnelling isn't calculated again for the mean values without four-phonon scattering and with one isotope of each element, but is held at 0.40 W/(m K).", "By the fitted force constants, the lowest optical mode at Γ is 108 cm⁻¹, with 100% of its kinetic energy on F; and the lowest mode of the waves that double the cell, at q = (0, 1/2, 1), is 56 cm⁻¹, with 65% of its kinetic energy on W and 27% on F. A mode can be low because its atoms are heavy, so these shares needn't show which atom is held most loosely.", "At 300 K its phonons are strongly damped. Heat then also shifts their frequencies, which is left out, and can change the value by a third or more.", "A separate calculation of its harmonic spectrum, by frozen waves, found no imaginary mode at its own wavevectors.", "The remaining notes are on the crystal's structure and ground state.", "The magnetic order is undecided, since the lowest states are too close to rank with confidence."]}, "run_times": {"this_property": ["Drawing of randomly displaced supercells: 1 s on 4 vCPUs (AMD EPYC).", "r²SCAN+U single point, 90 runs (spin-polarised): from 11 s (32 atoms, 12 k-points) to 80 s (40 atoms, 2×2×2 k-mesh) on 16 vCPUs, summing to 39 min.", "r²SCAN+U single point, 84 runs (spin-polarised): from 28 s (24 atoms, 12 k-points) to 3.4 min (40 atoms, 6 k-points) on 4 vCPUs (AMD EPYC), summing to 82 min.", "PBEsol+U single point, 5 runs (8 atoms, spin-polarised): from 5 s (98 k-points) to 11 s (7×7×7 k-mesh) on 4 vCPUs (AMD EPYC), summing to 33 s.", "PBEsol+U search for the lowest filling of the orbitals, 2 runs (8 atoms, 25 k-points, spin-polarised, light settings): 2 to 8 s each on 4 vCPUs (AMD EPYC).", "PBEsol+U relaxation (8 atoms, 98 k-points, spin-polarised, 8 steps): 16 s on 4 vCPUs (AMD EPYC).", "PBEsol+U single point with band energies, 2 runs (8 atoms, 7×7×7 k-mesh, spin-polarised): 11 s (bands at 28 k-points) and 14 s (bands at 91 k-points) on 4 vCPUs (AMD EPYC).", "PBEsol+U DFPT permittivity and Born charges with their ground state (8 atoms, 98 k-points, further k-points of its own for the field's response, spin-polarised): 20 s on 16 vCPUs (AMD EPYC).", "phono3py and FourPhonon, phonon Boltzmann transport with three-phonon scattering and randomly sampled four-phonon processes, after a fit of force constants to given forces (8 atoms, 1,089 three-phonon q-points): 3.1 min on 16 vCPUs (AMD EPYC).", "Together these used 17 vCPU-hours."]}}